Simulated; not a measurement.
{"property": "how strain changes a hop's barrier", "host": "bixbyite Sc2O3", "formula": "Sc2O3", "defect": "an interstitial Hf", "symbol": "Hf_i", "method": "Plane-wave PAW DFT, in a supercell of 160 sites with one k-point away from Γ, Gaussian smearing of 0.01 eV and no symmetry, at 0 K and without vibrations, dispersion or spin–orbit coupling. The starts are the lowest form and the highest saddle of the lowest path for long-range travel that a search with elastic bands had found in r²SCAN, without strain and with an older build. r²SCAN relaxed the atoms to 0.005 eV/Å without strain, and to 0.01 at each strain of the series. The saddle, to twice those forces, came from a minimum-mode search that tested its curvature and order once but not its ends, and was mostly followed by relaxations across that mode and our own Newton steps along it. HSE06 and PBEsol each moved the atoms again, without strain. Each method has its own lattice and elastic constants, and its cutoff's middle is 570 eV in r²SCAN, 510 eV in HSE06 and 510 eV in PBEsol. Each relaxed cell was searched for lower electronic states, with an open shell's net spin held. A strained one starts from the unstrained structure and magnetic order, so another form may come lower under strain. Dipoles come from the stress less the perfect supercell's, averaged over the defect's own symmetry. Charged formation energies have Kumagai and Oba's correction, with r²SCAN's static permittivity and its slope in the strain. Their dipoles take the band edge's own slope, in place of the program's estimated offset. A barrier is a plain difference of energies.", "known_error": "This kind missed its check against measurements. The main methods missed five measured migration volumes, all small, by 93% of their mean size on average. Only one was in a host with a gap, germanium, where r²SCAN has the right sign but over twice the size. No saddle's anisotropy was checked. A migration volume can depend on the supercell's size, mostly in oxides and Ge. In r²SCAN a larger supercell changed 13 of 77 migration volumes by over 10% and 0.5 Å³, with a median of 19% among those. Ten of them were among the 32 in oxides, and two among the five in Ge.", "definitions": "Strain and stress are positive in tension. The conventional cell's a lies along x and its b in the plane of x and y, and tensors are listed as xx, yy, zz, yz, xz and xy. The elastic dipole is minus the formation energy's slope in the strain, with the atoms' chemical potentials fixed. The relaxation volume is that energy's slope in the pressure, where 1 Å³ is 6.24 meV/GPa. It's the crystal's change of volume at a fixed number of sites. An atom's listed neighbours are only its nearest, and may leave out bonds that are over about a tenth longer. A charged defect's values depend on where its electrons go, and have the Fermi level tied to the valence band's top unless they name the conduction band. Where a strain splits either edge, dipoles and slopes take its mean. The barrier is the saddle's energy over the lowest form's, which needn't lie beside it, and leaves out the defect's formation. The migration dipole is the saddle's less the mean over the lowest form's orientations, and a positive migration volume means that pressure raises the barrier. Under biaxial strain the crystal is a film on the named plane with a free face, and under uniaxial stress a bar along the named direction with free sides, both by linear elasticity. Slopes are for the printed orientation under each equivalent plane or direction. The series takes at each sign the one that lowers the energy most, as if the defect could turn, and does so for the form and the saddle separately, so it gives the easiest copy of this hop, which needn't be enough for long-range travel. The barrier's slopes hold only while a strain splits the lowest form's orientations by less than kT.", "notes": ["In its lowest form the added Hf has taken a site of Sc, and the atom between the sites is the Sc that it ousted.", "This charge needn't be the stable one at a given Fermi level.", "All the methods share a supercell and k-point that needn't have the host's symmetry. Where an unpaired electron has nearly equal orbitals to choose from, that can pick one or turn the dipole."], "host_crystal": {"space_group": "Ia-3", "a_b_c_Å": {"r²SCAN": [9.834, 9.834, 9.834], "HSE06": [9.825, 9.825, 9.825], "PBEsol": [9.788, 9.788, 9.788]}, "volume_per_atom_Å3": {"r²SCAN": 11.89, "HSE06": 11.85, "PBEsol": 11.72}, "bulk_modulus_GPa": {"r²SCAN": 182, "HSE06": 182, "PBEsol": 179}, "elastic_constants_in_r²SCAN_GPa": {"C11": 288, "C12": 129, "C44": 93}, "band_gap_eV": {"r²SCAN": 4.44, "HSE06": 5.71, "PBEsol": 3.86}, "gap_under_pressure_meV_per_GPa": {"r²SCAN": 8.3, "HSE06": 8.1, "PBEsol": 6.1}}, "lowest_form": {"charge": 2, "net_spin_μB": 2, "structure_in_r²SCAN": {"point_group_within_0.04_Å": "1", "in_words": "One Hf has 6 O at 2.05 to 2.14 Å, and lies on a site of Sc, which in the perfect crystal has 6 neighbours at a mean 2.12 Å. One Sc lies between the sites, with 6 O at 2.08 to 2.26 Å and 4 Sc at 2.56 to 2.69 Å. The host's other largest moves are Sc by 0.53 Å. The largest moments, in μB, are 0.57 on Sc, 0.45 on Sc and 0.27 on Sc.", "nearest_atoms_Å": ["Hf 0.65 0.56 -1.66", "Sc -0.65 -0.56 1.66", "O 1.69 1.49 -3.17", "O -0.42 -0.35 -3.16", "O -0.80 1.89 -1.05", "O 2.14 -0.73 -0.99", "O -0.48 1.51 1.71", "O -2.76 -0.71 1.83", "O 1.80 1.94 -0.50", "O -0.51 -0.79 -0.49", "O -0.88 -0.73 3.84", "O 1.58 -0.42 1.70", "O -0.53 -2.81 1.40", "Sc -2.15 0.88 0.17", "Sc 0.75 0.70 3.43", "Sc -1.99 -2.39 3.06", "Sc 1.15 -2.04 0.33"]}, "Bader_charges_and_volumes_in_r²SCAN": "Hf +2.68 e and 10.2 Å³; Sc +1.64 e and 9.0 Å³; the perfect host's O -1.40 e and 14.1 Å³; the perfect host's Sc +2.10 e and 8.6 Å³", "elastic_dipole_eV": {"r²SCAN": [16.0, 15.5, 15.6, -0.1, -0.6, -0.4], "HSE06": [16.2, 15.6, 15.8, -0.2, -0.8, -0.5], "PBEsol": [15.6, 15.1, 15.3, -0.1, 0.0, -0.5]}, "relaxation_volume_Å3": {"r²SCAN": 13.8, "HSE06": 13.9, "PBEsol": 13.7}, "relaxation_volume_with_the_Fermi_level_at_the_conduction_band_Å3": {"r²SCAN": 16.4, "HSE06": 16.5, "PBEsol": 15.7}}, "saddle": {"charge": 2, "net_spin_μB": 2, "structure_in_r²SCAN": {"point_group_within_0.04_Å": "1", "in_words": "One Hf lies between the sites, with 3 O at 1.91 to 2.03 Å and 1 O at 2.60 Å. One Sc lies between the sites, with 6 O at 2.05 to 2.33 Å, 4 Sc at 2.66 to 2.77 Å and 1 Hf at 2.78 Å. A site of Sc, which in the perfect crystal has 6 neighbours at a mean 2.12 Å, is empty, with 6 O at 2.21 to 2.36 Å from its middle. The largest moments, in μB, are 0.53 on Hf, 0.50 on Sc, 0.13 on Sc and 0.12 on Sc.", "nearest_atoms_Å": ["Sc -1.47 0.23 -0.25", "Hf 1.14 -0.44 0.46", "O 1.93 -0.94 -1.21", "O 1.95 1.29 0.83", "O -0.52 -1.36 1.16", "O -0.81 1.39 1.31", "O -0.94 -1.11 -1.71", "O -3.06 1.24 -1.13", "O -3.03 -0.81 0.71", "O -0.54 1.75 -1.56", "O 1.70 -2.92 1.01", "Sc -1.71 2.88 -0.24", "Sc -1.75 0.56 -2.88", "Sc -1.80 -2.49 -0.24", "Sc -1.80 -0.15 2.47"]}, "Bader_charges_and_volumes_in_r²SCAN": "Hf +2.11 e and 13.5 Å³; Sc +1.65 e and 8.6 Å³", "elastic_dipole_eV": {"r²SCAN": [24.0, 21.1, 26.1, 2.3, -0.3, 3.0], "HSE06": [24.1, 21.0, 26.3, 2.5, -0.2, 2.7], "PBEsol": [23.5, 20.5, 25.6, 1.9, -0.2, 3.0]}, "relaxation_volume_Å3": {"r²SCAN": 20.9, "HSE06": 20.9, "PBEsol": 20.8}, "relaxation_volume_with_the_Fermi_level_at_the_conduction_band_Å3": {"r²SCAN": 23.5, "HSE06": 23.5, "PBEsol": 22.7}}, "hop": {"largest_moves_between_its_ends": "Sc by (-1.9, -0.2, 0.1) Å and Hf by (-1.2, 1.1, -0.9) Å", "barrier_eV": {"r²SCAN": 2.33, "HSE06": 2.33, "PBEsol": 2.26}, "migration_dipole_eV": {"r²SCAN": [8.2, 5.4, 10.4, 2.3, -0.3, 3.0], "HSE06": [8.2, 5.1, 10.4, 2.5, -0.2, 2.7], "PBEsol": [8.2, 5.2, 10.3, 1.9, -0.2, 3.0]}, "migration_volume_Å3": {"r²SCAN": 7.1, "HSE06": 6.9, "PBEsol": 7.1}, "slopes_of_the_barrier": {"meV_per_%_of_biaxial_strain": {"(0 0 1)": {"r²SCAN": -43, "HSE06": -42, "PBEsol": -39}, "(0 1 0)": {"r²SCAN": -138, "HSE06": -141, "PBEsol": -138}, "(1 0 0)": {"r²SCAN": -84, "HSE06": -83, "PBEsol": -79}}, "meV_per_%_of_strain_under_uniaxial_stress": {"[1 1 0]": {"r²SCAN": -53, "HSE06": -49, "PBEsol": -53}, "[1 -1 0]": {"r²SCAN": 20, "HSE06": 17, "PBEsol": 23}, "[1 0 -1]": {"r²SCAN": -56, "HSE06": -56, "PBEsol": -55}, "[1 0 1]": {"r²SCAN": -49, "HSE06": -51, "PBEsol": -50}, "[0 1 -1]": {"r²SCAN": -4, "HSE06": -1, "PBEsol": -7}, "[0 1 1]": {"r²SCAN": -60, "HSE06": -62, "PBEsol": -53}}}, "classical_rates_with_an_assumed_prefactor_of_1e13_per_s": {"at_400_°C": {"log10_of_hops_per_s": {"r²SCAN": -4.5, "HSE06": -4.5, "PBEsol": -3.9}, "factor_at_1_GPa_of_pressure": {"r²SCAN": 0.47, "HSE06": 0.47, "PBEsol": 0.47}, "range_of_the_methods_in_decades": 0.6}}}, "agreement_of_the_methods": "Each of the defect's volumes and slopes has 3 methods. Of the 13 that aren't close to zero, they agree on every sign, and their range is a median 4% of the largest size.", "series_in_r²SCAN": {"hydrostatic_pressure": {"volume_change_%": [-1.5, 0.0, 1.5], "pressure_GPa": [2.83, 0.0, -2.64], "lowest_form": {"mean_distance_from_Hf_to_its_6_nearest_O_Å": [2.079, 2.086, 2.093]}, "saddle": {"mean_distance_from_Hf_to_its_3_nearest_O_Å": [1.958, 1.961, 1.964]}, "barrier_eV": [2.454, 2.335, 2.214]}, "biaxial_strain_on_(0 0 1)_unless_another_is_named": {"strain_%": [-2.0, -1.0, 0.0, 1.0, 2.0], "stress_GPa": [-6.42, -3.11, 0.0, 2.92, 5.64], "volume_change_per_unit_strain": 1.1, "lowest_form": {"plane": ["(1 0 0)", "(1 0 0)", null, "(0 1 0)", "(0 1 0)"], "mean_distance_from_Hf_to_its_6_nearest_O_Å": [2.074, 2.08, 2.086, 2.091, 2.097]}, "saddle": {"plane": ["(0 0 1)", "(0 0 1)", null, "(0 1 0)", "(0 1 0)"], "mean_distance_from_Hf_to_its_3_nearest_O_Å": [1.955, 1.957, 1.961, 1.968, 1.976]}, "barrier_eV": [2.384, 2.371, 2.335, 2.185, 2.004]}, "uniaxial_stress_along_[1 1 0]_unless_another_is_named": {"strain_%": [-1.0, 0.0, 1.0], "stress_GPa": [-2.34, 0.0, 2.25], "volume_change_per_unit_strain": 0.42, "lowest_form": {"direction": ["[1 0 1]", null, "[1 0 -1]"], "mean_distance_from_Hf_to_its_6_nearest_O_Å": [2.084, 2.086, 2.088]}, "saddle": {"direction": ["[1 -1 0]", null, "[0 1 1]"], "mean_distance_from_Hf_to_its_3_nearest_O_Å": [1.966, 1.961, 1.959]}, "barrier_eV": [2.312, 2.335, 2.282]}}, "run_times": ["r²SCAN relaxation and search for lower states of the perfect supercell, in the DFT code (160 atoms): 311 s on 8 vCPUs (AMD EPYC).", "r²SCAN relaxation and search for lower states, in the DFT code (161 atoms): 966 s on 8 vCPUs (AMD EPYC 9755).", "r²SCAN relaxations and searches for lower states under strain of the perfect supercell, in the DFT code, 8 runs (160 atoms): 551 to 1,122 s each on 8 vCPUs (AMD EPYC).", "r²SCAN relaxations and searches for lower states under strain, in the DFT code (161 atoms): 4,453 s on 8 vCPUs (AMD EPYC 9755).", "r²SCAN saddle search and search for lower states, in the DFT code (161 atoms): 3,692 s on 8 vCPUs (AMD EPYC 9755).", "r²SCAN saddle searches and searches for lower states under strain, in the DFT code (161 atoms): 5,774 s on 8 vCPUs (AMD EPYC 9755).", "HSE06 relaxation and search for lower states of the perfect supercell, in the DFT code (160 atoms): 33 s on one H200.", "HSE06 relaxation and search for lower states, in the DFT code (161 atoms): 48 s on one H100.", "HSE06 saddle search and search for lower states, in the DFT code (161 atoms): 65 s on one H100.", "PBEsol relaxation and search for lower states of the perfect supercell, in the DFT code (160 atoms): 114 s on 8 vCPUs (AMD EPYC).", "PBEsol relaxation and search for lower states, in the DFT code (161 atoms): 439 s on 8 vCPUs (AMD EPYC 9755).", "PBEsol saddle search and search for lower states, in the DFT code (161 atoms): 562 s on 8 vCPUs (AMD EPYC 9755)."]}